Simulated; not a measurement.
{"formula": "Na2MgSnSe4", "space_group": "C2", "property": "electric field gradients and quadrupole couplings", "method": {"name": "r²SCAN+rVV10", "program": "dft", "known_error": "In our tests on 74 crystals, 83 quadrupole couplings of various elements lay typically 10% from the measured ones, and within 25% four times in five, though small ones can be far off."}, "notes": ["The gradients are for atoms at rest. Vzz is the tensor's principal value of largest size. A coupling is the size of eQVzz/h, for the isotope's tabulated quadrupole moment Q (Stone, IAEA, INDC(NDS)-0833, 2021). A site's number counts its element's sites in the structure's order.", "Spin–orbit coupling is left out, which can move the gradients at and beside Sn. In our tests it moved some heavy elements' by next to nothing, and Bi's in Bi₂Se₃ by over half.", "The remaining notes are on the crystal's structure and ground state.", "The gap in r²SCAN+rVV10 is typically 20 to 30% too narrow, by our tests."], "caution": "Some of these results are doubtful; see the notes after them.", "structure": {"cell": {"a": 8.811, "b": 8.779, "c": 6.945, "beta": 129.49}, "sites": [["Na", "2a", 0, 0, 0], ["Na", "2b", 0, 0.221, 0.5], ["Mg", "2a", 0, 0.4432, 0], ["Sn", "2b", 0, 0.6682, 0.5], ["Se", "4c", 0.2174, 0.501, 0.468], ["Se", "4c", 0.2267, 0.7781, 0.9395]], "relaxed_in": "r²SCAN+rVV10", "starting_structure": "a calculated one, made by putting other elements into a structure from the Materials Project or the Crystallography Open Database and relaxing it with the learned potential PET-OMat"}, "values": {"sites": {"Na1": {"Vzz_1e21_V_per_m2": -0.54, "asymmetry": 0.16, "Vzz_axis": "towards a neighbouring Se", "isotope": "23Na", "quadrupole_coupling_size_MHz": 1.35, "highest_NQR_line_MHz": 0.678}, "Na2": {"Vzz_1e21_V_per_m2": 0.37, "asymmetry": 0.96, "Vzz_axis": "towards a neighbouring Se", "isotope": "23Na", "quadrupole_coupling_size_MHz": 0.926, "highest_NQR_line_MHz": 0.53}, "Mg": {"Vzz_1e21_V_per_m2": -1.72, "asymmetry": 0.96, "isotope": "25Mg", "quadrupole_coupling_size_MHz": 8.29, "highest_NQR_line_MHz": 2.2}, "Sn": {"Vzz_1e21_V_per_m2": 6.46, "asymmetry": 0.32}, "Se1": {"Vzz_1e21_V_per_m2": 27.6, "asymmetry": 0.13}, "Se2": {"Vzz_1e21_V_per_m2": 34.4, "asymmetry": 0.13}}}, "ground_state": {"method": "r²SCAN+rVV10", "program": "dft", "energy_above_hull_meV_per_atom": 35, "magnetic_order": "none"}, "notes_on_the_results": {"notes": ["Where the asymmetry is near 1, Vzz's sign and axis say little.", "The remaining notes are on the crystal's structure and ground state.", "The crystal's relaxation moved far from the starting structure.", "The crystal lies 35 meV per atom above another structure of this formula, one from our own calculations in space group P2/c."]}, "run_times": {"this_property": ["r²SCAN+rVV10 single point with electric field gradients (8 atoms, 200 k-points): 48 s on 4 vCPUs (Intel Xeon)."]}}